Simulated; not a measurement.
{"formula": "SiC", "space_group": "P3m1", "property": "second-order optical susceptibility", "method": {"name": "r²SCAN perturbation theory to third order, for the electrons at low frequency with the ions held", "program": "Our DFT code, with our own scripts for the figures over directions", "known_error": "In our tests on 17 crystals with gaps over 1.5 eV in r²SCAN, a main entry was typically 15% from the one measured with infrared light and at worst 3 times it, in NaNO₂, and small entries were far rougher."}, "notes": ["The response has local fields but no excitons, and keeps r²SCAN's own gap, which is about 2.7 eV on its k-mesh, though a mesh can miss the band edges.", "d is half of χ⁽²⁾, in Voigt's notation with x along a and z along c. Symmetry, and Kleinman's at low frequency, gives the entries that aren't listed, and all change sign in the inverted crystal.", "A powder's d is Kurtz and Perry's root mean square over orientations, which ignores phase matching. The largest d is a size, without its sign.", "Miller's ratio is the powder's d over the cube of the mean linear susceptibility.", "The remaining notes are on the crystal's structure and ground state.", "The gap in r²SCAN is typically 20 to 30% too narrow, by our tests."], "caution": "The crystal's structure or ground state is in some doubt; see the notes after the results.", "structure": {"cell": {"a": 3.078, "c": 25.182}, "sites": [["Si", "1a", 0, 0, 0], ["Si", "1a", 0, 0, 0.2001], ["Si", "1a", 0, 0, 0.4001], ["Si", "1a", 0, 0, 0.6002], ["Si", "1b", "1/3", "2/3", 0.1001], ["Si", "1b", "1/3", "2/3", 0.5002], ["Si", "1b", "1/3", "2/3", 0.8001], ["Si", "1c", "2/3", "1/3", 0.3001], ["Si", "1c", "2/3", "1/3", 0.7], ["Si", "1c", "2/3", "1/3", 0.9001], ["C", "1a", 0, 0, 0.075], ["C", "1a", 0, 0, 0.275], ["C", "1a", 0, 0, 0.4751], ["C", "1a", 0, 0, 0.6752], ["C", "1b", "1/3", "2/3", 0.1753], ["C", "1b", "1/3", "2/3", 0.5754], ["C", "1b", "1/3", "2/3", 0.8753], ["C", "1c", "2/3", "1/3", 0.3753], ["C", "1c", "2/3", "1/3", 0.775], ["C", "1c", "2/3", "1/3", 0.9751]], "relaxed_in": "r²SCAN", "starting_structure": "a measured one from the Crystallography Open Database"}, "values": {"powder_d_pm_per_V": 5.94, "largest_d_with_pump_and_harmonic_polarised_alike_pm_per_V": 9.81, "light_polarised_for_that_d": "along c", "d_pm_per_V": {"d33": 9.81, "d31": -5.76, "d22": 0.0}, "refractive_indices_for_light_polarised": {"across c": 2.557, "along c": 2.6}, "miller_ratio_pm_per_V": 0.034}, "measured": ["Measured on SiC (2H, P63mc): refractive index 2.7121 (at 435.8 nm, in the basal plane, prism).", "Measured on SiC (α): refractive index 2.691 (at 589 nm, along c, mean for alpha-type).", "Measured on SiC (hexagonal, P63mc): refractive index 2.648 (at 589 nm, in the basal plane, 300 K).", "Measured on SiC (6H, P63mc): refractive index 2.68 (at 620 nm, along c, 293 K).", "Measured on SiC (hexagonal, P63mc): refractive index 2.6916 (at 488 nm, in the basal plane, 298 K)."], "ground_state": {"method": "r²SCAN", "program": "our DFT code", "energy_above_hull_meV_per_atom": 0, "magnetic_order": "none"}, "notes_on_the_results": {"notes": ["The remaining notes are on the crystal's structure and ground state.", "Another structure of this formula is level with the crystal within the error of its estimate. The estimate rests on a stored DFT result in VASP's r²SCAN, shifted by a fit to the scale of our DFT code's r²SCAN. Only the shift depends on a structure that a learned potential relaxed."]}, "run_times": {"this_property": ["Our DFT code, r²SCAN DFPT Raman tensors and χ⁽²⁾ with their ground state (20 atoms, 25 k-points, 242-point k-mesh for the density and further k-points of its own for the field's response): 91 s on 16 vCPUs (AMD EPYC)."]}}